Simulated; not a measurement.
{"formula": "SrNb2O6", "space_group": "C2/m", "property": "band gap", "method": {"name": "HSE06, without phonons or spin–orbit coupling, but for the values that name the coupling", "program": "dft"}, "notes": ["Coordinates of k are in the reciprocal axes of the conventional cell."], "structure": {"cell": {"a": 9.989, "b": 3.868, "c": 7.539, "beta": 114.58}, "sites": [["Sr", "2a", 0, 0, 0], ["Nb", "4i", 0.1776, 0, 0.6214], ["O", "4i", 0.0153, 0, 0.6775], ["O", "4i", 0.3, 0, 0.4342], ["O", "4i", 0.3266, 0, 0.8626]], "relaxed_in": "r²SCAN", "starting_structure": "a calculated one from the Alexandria database"}, "values": {"band_gap_eV": 5.21, "gap_type": "direct", "valence_top_at": "zone-boundary point k = (1, 0, 0)", "conduction_bottom_at": "zone-boundary point k = (1, 0, 0)", "least_direct_gap_eV": 5.21, "band_gap_with_spin_orbit_eV": 5.21}, "measured": ["Measured on SrNb2O6 (P21/c): band gap 4.18 eV (powder, UV-vis diffuse reflectance absorption edge)."], "ground_state": {"method": "r²SCAN", "program": "dft", "energy_above_hull_meV_per_atom": 23, "band_gap_eV": 4.12, "magnetic_order": "none"}, "notes_on_the_results": {"notes": ["Spin–orbit coupling doesn't change the gap in r²SCAN on this structure, and so is taken not to change HSE06's.", "The remaining notes are on the crystal's structure and ground state.", "The crystal lies 23 meV per atom above another structure of this formula, a measured one (COD 1530911) in space group P2_1/c."], "on_the_method": {"known_error": "In our tests on 35 oxides of early transition metals to which it gave over 4 eV, HSE06's gap was always wider than the measured one, mostly an edge of absorption, by 1.0 eV on average."}}, "run_times": {"this_property": ["HSE06 single point with band energies (9 atoms, 36 k-points, bands at 4 k-points): 11 s on 16 vCPUs (AMD EPYC).", "r²SCAN+SOC single point with band energies (9 atoms, 72 k-points, with a search for the band edges over many further k-points): 8 s on 16 vCPUs (AMD EPYC).", "Together these used 5.1 vCPU-minutes.", "Of these, the runs added for a study of the band edges with spin–orbit coupling (methods run: r²SCAN+SOC) used 2.1 vCPU-minutes.", "A calculation may also rest on runs that weren't added for it."]}}